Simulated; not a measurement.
{"material": "amorphous As₃₈Ge₂₉Se₃₃", "family": "infrared chalcogenide glasses", "design": {"base": "As", "second": "Ge", "second_percent": 29, "third": "Se", "third_percent": 33, "fourth": null, "fourth_percent": 0}, "nominal_atomic_percent": {"As": 38.0, "Ge": 29.0, "Se": 33.0}, "method": "A learned potential (a NEP) cooled 6 melts of about 100 atoms (starting temperature 1200 K) at 0.7 K/ps, under 0.3 GPa, and another, PET-MAD, annealed them. r²SCAN+rVV10 then relaxed each glass's atoms and volume at 0 K. The melts were cooled under a load, which was chosen to bring six trial glasses near their measured densities. So fast a quench leaves more disorder than a real glass has, and the composition may really crystallise or unmix. VASP then calculated the cells in r²SCAN+rVV10 at one k-point, without spin. A cell counts as relaxed if no force is over 0.15 eV/Å. A learned potential proposes how the ions follow a strain or a field, and directions in which it slides are pinned. That can leave one cell's modulus a fifth too high. The moduli are Voigt's averages, an upper bound. Neighbours are counted within 0.4 Å of the sum of their covalent radii but not across four-membered rings, and their means are over the atoms. The mean bond length averages each kind of bond's median. The formation energy is from the elements' crystals and molecules, whose runs had their own cutoff and k-meshes, with no correction. The electrons' responses are plain r²SCAN's. The spectrum is of independent electrons on a finer mesh, with the empty bands raised by HSE06's shift. Tauc's line is fitted where α is 100,000 to 400,000 per cm. The index is at 1550 nm, from that spectrum alone. The index leaves out the defects' absorption, below the Tauc gap or under 0.25 eV in r²SCAN. A nearly gapless cell's index can be a fifth from the others'.", "check_against_measurements": {"summary": "Against measurements on chalcogenide films and glasses, this method's mean error, and its root-mean-square error in a change, were: density 3% low and 4% (32 cases, and 1 with no value); Young's modulus 14% low and 20% (32 cases); index 7% high and 11% (18 cases); dielectric constant κ 4% high and 24% (8 cases, and 2 with no value); Tauc gap 22% low and 29% (27 cases). Over amorphous materials of all sorts, they were 1% high and 2% for 50 bond lengths, and 1% high and 13% for 53 coordination numbers. Between like materials the Tauc gap did no better than predicting no change. There were too few cases to judge dielectric constant κ. No formation energy or thermal conductivity was compared.", "properties": {"density": {"bar": "met", "least_change_taken_as_resolved": "10%"}, "Young's modulus": {"bar": "missed, with an error in a change of 20%, against a bar of 13% and 44% for predicting no change", "least_change_taken_as_resolved": "22%"}, "refractive index": {"bar": "missed, with an error in a change of 11%, against a bar of 3.5% and 22% for predicting no change", "least_change_taken_as_resolved": "13%"}, "mean bond length": {"bar": "missed, with an error in a change of 2.7% among films, against a bar of 2% and 22% for predicting no change", "least_change_taken_as_resolved": "4%"}, "mean coordination number": {"bar": "missed, with an error in a change of 13% (15% among films), against a bar of 10% and 69% for predicting no change", "least_change_taken_as_resolved": "17%"}}, "failed": {"Tauc gap, between like materials": "an error in a change of 29%, against a bar of 9% and 24% for predicting no change"}}, "remarks": ["Tauc's line is fitted to the cells' mean r²SCAN spectrum of independent electrons, raised by that much, where α is 100,000 to 400,000 cm⁻¹."], "caution": "Some of these results are doubtful; see the notes after them.", "density_g_per_cm3": {"mean": 4.753, "standard_error": 0.014, "cells": 6}, "youngs_modulus_gpa": {"mean": 32.525, "standard_error": 1.516, "cells": 6}, "refractive_index": {"mean": 3.587, "standard_error": 0.044, "cells": 4}, "static_dielectric_constant": {"mean": 14.686, "standard_error": 0.471, "cells": 3}, "tauc_gap_ev": {"mean": 0.91, "standard_error": 0.046, "cells": 4}, "mean_coordination": {"mean": 2.97, "standard_error": 0.004, "cells": 6}, "mean_bond_length_angstrom": {"mean": 2.454, "standard_error": 0.0, "cells": 6}, "formation_energy_ev_per_atom": {"mean": -0.034, "standard_error": 0.002, "cells": 6}, "reuss_lower_bound_on_youngs_modulus_gpa": 30.958, "neighbours": {"As": {"As": {"number": 1.649, "median_distance_angstrom": 2.49}, "Ge": {"number": 1.092, "median_distance_angstrom": 2.487}, "Se": {"number": 0.307, "median_distance_angstrom": 2.421}}, "Ge": {"As": {"number": 1.431, "median_distance_angstrom": 2.487}, "Ge": {"number": 0.414, "median_distance_angstrom": 2.539}, "Se": {"number": 2.0, "median_distance_angstrom": 2.409}}, "Se": {"As": {"number": 0.354, "median_distance_angstrom": 2.421}, "Ge": {"number": 1.758, "median_distance_angstrom": 2.409}}}, "spectrum": {"note": "Near and below the gap it includes the defect states that so fast a quench leaves.", "photon_energy_ev": [0.4, 0.9, 1.4, 1.9, 2.4, 2.9, 3.4, 3.9], "epsilon_2": [0.0, 1.813, 3.575, 5.891, 8.241, 10.299, 11.367, 12.152]}, "notes_on_the_results": {"remarks": ["Cell 3 gave no response to a field. Its gap in r²SCAN is under 0.25 eV, which is too narrow for a finite field.", "Cell 4's response to a field is kept, but is doubtful. Its gap in r²SCAN is under 0.25 eV on the spectrum's finer mesh, and defect levels often inflate such a cell's ε∞, which here is 11.5.", "Where a cell's gap on that mesh is over 0.25 eV, ε∞ is 10.7, 11.2.", "HSE06's highest filled and lowest empty levels at Γ, which may be a defect's, lie 1.16, 0.92, 0.63, 0.68 eV apart in the cells. It puts the six levels on each side of the gap 0.37 eV further apart, on average, than r²SCAN does.", "The cells' own indices are 3.471, 3.626, 3.679, 3.569, and those cells' mean density is 4.753 g/cm³."]}, "run_times": ["melt and quench on a learned NEP in LAMMPS, and an anneal on PET-MAD-S 1.6, 6 runs (100 atoms): 1,548 to 1,583 s each on 4 vCPUs (AMD EPYC).", "r²SCAN+rVV10 relaxation in VASP, 6 runs (100 atoms): 282 to 764 s each on 16 vCPUs (AMD EPYC, Intel Xeon).", "r²SCAN response to a field in VASP, 3 runs (100 atoms): 1,704 to 2,268 s each on 16 vCPUs (AMD EPYC).", "r²SCAN+rVV10 force constants in VASP, 3 runs (100 atoms): 320 to 693 s each on 16 vCPUs (AMD EPYC, Intel Xeon).", "r²SCAN+rVV10 elastic constants in VASP, 6 runs (100 atoms): 573 to 959 s each on 16 vCPUs (AMD EPYC, Intel Xeon).", "HSE06 levels in VASP, 4 runs (100 atoms): 119 to 212 s each on 16 vCPUs (AMD EPYC, Intel Xeon).", "r²SCAN optical spectrum in VASP, 4 runs (100 atoms): 332 to 698 s each on 16 vCPUs (AMD EPYC, Intel Xeon).", "r²SCAN response to a field in VASP, with no result: 80 s on 16 vCPUs (AMD EPYC)."]}